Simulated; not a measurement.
{"material": "amorphous Cu₇₅La₂₅", "nominal_atomic_percent": {"Cu": 75.0, "La": 25.0}, "how_its_cells_were_made": "The learned potential PET-MAD-S 1.6 cooled 6 melts of about 100 atoms (starting temperature 1500 to 1600 K) at 12 to 13 K/ps, with its pressure corrected to DFT's, to 45% of their starting temperature, and then to 300 K in a few ps. VASP, in r²SCAN at one k-point, without spin, then relaxed each glass's atoms and volume at 0 K. So fast a quench leaves more disorder than a real glass has, and the composition may really crystallise or unmix.", "cell": "Number 2 of 6. One cell's values scatter about the glass's.", "atoms_in_the_cell": {"Cu": 75, "La": 25}, "structure": {"method": "A learned potential's quench, relaxed in r²SCAN by VASP.", "cubic_cell_side_angstrom": 12.175, "positions_angstrom": {"Cu": [[10.05, 2.5, 7.9], [8.3, 10.64, 0.97], [5.04, 0.61, 11.34], [3.45, 4.11, 12.15], [6.46, 7.38, 8.28], [3.08, 8.41, 11.97], [8.47, 10.54, 3.48], [10.79, 5.9, 5.92], [10.65, 9.57, 3.78], [2.87, 11.65, 3.53], [6.9, 9.85, 7.83], [2.42, 4.41, 2.21], [2.78, 2.06, 11.04], [0.99, 7.1, 4.91], [6.78, 6.04, 3.78], [5.78, 4.42, 8.27], [4.36, 8.67, 1.81], [6.57, 0.56, 5.81], [2.06, 9.26, 8.3], [6.77, 10.29, 5.3], [6.24, 2.32, 2.59], [10.21, 7.69, 7.79], [1.31, 12.06, 1.25], [4.98, 4.52, 2.1], [10.1, 5.12, 11.4], [11.5, 4.14, 9.4], [5.87, 6.85, 1.6], [4.18, 4.49, 6.4], [3.53, 10.81, 0.97], [8.22, 6.81, 11.21], [10.78, 5.78, 1.6], [9.74, 0.61, 9.41], [5.59, 11.25, 9.4], [7.9, 0.83, 3.74], [1.86, 4.93, 5.9], [10.59, 3.3, 0.99], [9.26, 2.83, 3.33], [4.57, 8.92, 8.69], [6.08, 8.52, 3.66], [4.68, 1.3, 4.48], [4.02, 1.12, 8.99], [11.31, 1.6, 5.34], [4.95, 3.02, 10.24], [9.34, 9.04, 11.43], [3.83, 9.49, 4.22], [9.83, 3.55, 5.71], [3.35, 6.4, 1.16], [5.35, 8.42, 6.18], [8.2, 10.9, 9.75], [2.82, 8.32, 6.2], [1.47, 11.55, 7.83], [11.34, 7.86, 0.32], [11.11, 7.13, 3.62], [4.85, 2.18, 6.9], [10.61, 7.26, 10.21], [0.82, 2.6, 1.39], [7.2, 3.91, 10.54], [9.95, 11.4, 11.5], [9.28, 5.33, 3.92], [0.99, 6.39, 2.41], [2.88, 7.44, 9.77], [11.28, 8.37, 5.8], [0.85, 8.45, 10.72], [5.71, 2.93, 0.25], [1.0, 1.09, 3.43], [0.02, 10.5, 11.91], [3.76, 3.58, 4.17], [12.0, 3.75, 7.01], [6.1, 6.0, 6.32], [9.47, 3.02, 10.36], [1.59, 1.43, 8.98], [8.42, 8.4, 9.24], [11.74, 0.83, 7.72], [10.56, 9.94, 1.37], [4.08, 6.67, 7.67]], "La": [[0.81, 5.47, 11.76], [7.07, 1.53, 8.72], [5.81, 11.31, 2.62], [7.94, 1.17, 0.13], [2.71, 11.08, 10.49], [6.17, 9.37, 11.46], [2.68, 4.12, 8.85], [7.94, 4.55, 1.24], [0.69, 6.68, 7.98], [0.74, 10.67, 5.29], [9.29, 11.73, 6.27], [3.51, 1.71, 1.76], [6.94, 3.42, 5.14], [8.36, 7.83, 5.61], [4.25, 11.19, 6.68], [3.83, 6.5, 4.1], [10.65, 0.41, 2.5], [12.02, 4.08, 3.78], [8.79, 5.27, 8.42], [2.01, 1.89, 6.03], [11.9, 1.55, 11.1], [5.24, 6.03, 10.89], [11.19, 10.14, 9.02], [1.35, 9.16, 2.15], [8.64, 7.86, 2.02]]}}, "density": {"method": "The volume that VASP's r²SCAN gave after the learned potential's quench.", "known_error": "Against 31 measured amorphous metals it was 3% high on average, and its root-mean-square error in a change was 9%.", "g_per_cm3": 7.58}, "resistivity": {"method": "Calculated by the Kubo–Greenwood formula, in r²SCAN without spin, by our plane-wave PAW DFT code, at 500 eV on a shifted 3×3×3 mesh. The formula's delta function is broadened to a half-width of 0.1 eV at 1/e of its height. The conductivity is averaged over the axes. The structure is VASP's relaxed one, with no thermal motion, so the temperature enters only by the Fermi function. Spin–orbit coupling, localisation beyond the cell, and a real sample's impurities, voids and surfaces are left out.", "known_error": "It narrowly missed our bar on 93 measured amorphous metals with under 40% of Mn, Fe and Co. It was about 10% low on average, and the root-mean-square error of the logarithm was 26% (32% among films), against 53% for one constant. By a split made afterwards, the 71 that are based on transition metals give 21% against 28%, with 83% of clearly different pairs in the right order, where our bar is 85%. All ten that measure over 300 µΩ cm came out at 0.4 to 0.7 of that. Only one of the 93 held nitrogen, and none was a boride or phosphide of an early transition metal.", "cautions": ["Some of these results are doubtful; see the notes after them."], "at_300_k_microohm_cm": 130.0, "at_other_broadenings_microohm_cm": {"0.05 eV": 159.0, "0.2 eV": 126.0, "0.4 eV": 133.0}, "notes_on_the_results": {"cautions": ["Halving or doubling the broadening changes it by over a fifth, so it isn't converged.", "Among the checked alloys that were calculated at 100 to 200 µΩ cm, one constant did as well as this method (22%), so a small difference from another such alloy may not be real."]}}, "density_of_states": {"method": "Our sums over the same levels, in r²SCAN without spin, by our plane-wave PAW DFT code, each broadened by exp(−x²/s²) with s = 0.15 eV, and counting both spins.", "known_error": "It wasn't checked against measurements. A measured Sommerfeld coefficient is larger than the bare one, by the electrons' coupling to vibrations and spins.", "at_the_fermi_level_per_ev_and_atom": 0.53}, "run_times": ["r²SCAN ground state and Kubo–Greenwood sums in our DFT code (100 atoms): 460 s on 16 vCPUs (AMD EPYC)."]}